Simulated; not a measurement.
{"formula": "YbRh6P4", "space_group": "P-6", "property": "Bader charges", "method": {"name": "r²SCAN, with Bader's analysis of the density", "program": "our DFT code", "known_error": "In our tests on over 100 crystals, our DFT code's and VASP's mean charges of an element differed by 0.01 e in the median, and by about 0.3 e at most, in perchlorates, where our DFT code's match a calculation with all the electrons."}, "notes": ["Sites are numbered by element in the order of the structure's list, and are given only where an element's atoms differ by 0.05 e or more.", "A Bader charge is not an oxidation state: in a salt it's usually smaller, and in an alloy it also counts how the atoms share the space.", "Our own script averages the atoms' charges, and gives any maximum of the density on a bond between two like atoms of a non-metal or metalloid to those atoms.", "Electrons between the atoms, as in an electride, count as an atom's unless the density has a maximum there.", "The values leave out spin–orbit coupling.", "The remaining notes are on the crystal's structure and ground state.", "r²SCAN binds trivalent Yb too weakly, by about 0.6 eV for each Yb atom beyond its usual error, and divalent YbCl₂ by 0.4, in our tests against measurement. It also puts Yb's filled 4f levels too high, which narrows the gap of a compound of divalent Yb or closes it."], "caution": "The crystal's structure or ground state is in some doubt; see the notes after the results.", "structure": {"cell": {"a": 6.981, "c": 3.699}, "sites": [["Yb", "1a", 0, 0, 0], ["Rh", "3j", 0.5028, 0.0667, 0], ["Rh", "3k", 0.1811, 0.7836, 0.5], ["P", "1c", "1/3", "2/3", 0], ["P", "3k", 0.3699, 0.1748, 0.5]], "relaxed_in": "r²SCAN", "starting_structure": "a calculated one from the Materials Project"}, "values": {"mean_charges_e": {"Yb": 1.53, "Rh": -0.13, "P": -0.19}, "charges_of_unlike_sites_e": {"Rh1": -0.03, "Rh2": -0.23, "P1": -0.08, "P2": -0.22}, "mean_basin_volumes_Å3": {"Yb": 13.7, "Rh": 14.8, "P": 13.5}}, "ground_state": {"method": "r²SCAN", "program": "our DFT code", "energy_above_hull_meV_per_atom": 35, "magnetic_order": "antiferromagnetic"}, "notes_on_the_results": {"notes": ["The remaining notes are on the crystal's structure and ground state.", "Learned potentials relaxed some other structures of this formula and put them higher, and DFT didn't calculate them, so one may still be lower.", "DFT often gives a metal weak moments that the real one lacks, so this one's may not be real.", "Spin–orbit coupling takes the ground state's density of states at the Fermi level from 0.79 to 1.23 per eV per atom. So large a change may come from a sharp peak, and is then unreliable.", "Spin–orbit coupling takes the ground state's largest spin moment from 0.31 to 0.20 μB."]}, "run_times": {"this_property": ["Our DFT code, r²SCAN single point with Bader charges, with its SCF unconverged (44 atoms, 196 k-points, spin-polarised): 17 min on 16 vCPUs (AMD EPYC).", "Our DFT code, r²SCAN single point with Bader charges (44 atoms, 196 k-points, spin-polarised): 54 min on 32 vCPUs (Intel Xeon).", "Together these used 33 vCPU-hours."]}}